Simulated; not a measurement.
{"formula": "ScMg5Rh6", "space_group": "Cmmm", "property": "orbital make-up of the electronic states", "method": {"name": "r²SCAN, with Löwdin's projections of the states", "program": "our DFT code", "known_error": "In our tests on 61 crystals, our DFT code and VASP agreed within 0.05 eV on a centre and 1 point on a share nine times in ten, but another choice of orbitals often changes a share by 10 to 60% of itself, and typically moves a centre by 0.1 eV, or by 0.3 for an early metal's d and 0.7 for a metal's p."}, "notes": ["Our DFT code projects the states on free atoms' orbitals, made orthogonal by Löwdin's method, and our own script averages over energy, so counts and shares are approximate.", "A shell's centre is the mean energy of the middle 80% of its filled states, over all its element's atoms, and its marks are the means around their 10% and 90% points. Its count includes its share of the bonds, so a formally empty shell has one too.", "Energies are from the Fermi level, and states are counted down to −12 eV, or −17 for Sc 3d. A shell may have gaps between its marks, so its centre is a mean and needn't be a level. Weight in a distant band can pull a mark far out, and the centre too.", "Densities of states are of both spins, and are converged to about 5%, except beside narrow peaks and in dips. Those at the Fermi level are averaged over about 0.1 eV, so beside a steep edge they take in its tail.", "The rest of the states lies in shells that aren't named, such as most elements' outer s, or in no orbital, as between the atoms. Most metals' empty p shells aren't projected on, so their neighbours' counts and shares take in part of that weight.", "The d shell of Sc is wide enough to take in part of the neighbours' states, so its weight in the filled states and at the Fermi level can be too high."], "structure": {"cell": {"a": 4.397, "b": 13.169, "c": 6.225}, "sites": [["Sc", "2a", 0, 0, 0], ["Mg", "2d", 0, 0, 0.5], ["Mg", "4i", 0, 0.3313, 0], ["Mg", "4j", 0, 0.333, 0.5], ["Rh", "4l", 0, 0.5, 0.2519], ["Rh", "8n", 0, 0.1664, 0.2508]], "relaxed_in": "r²SCAN", "starting_structure": "a calculated one from the Alexandria database"}, "values": {"filled_shells": {"Sc 3d": {"electrons_per_atom": 1.8, "centre_eV": -2.28, "lower_mark_eV": -3.8, "upper_mark_eV": -0.8}, "Rh 4d": {"electrons_per_atom": 8.8, "centre_eV": -1.9, "lower_mark_eV": -3.4, "upper_mark_eV": -0.7}}, "states_at_the_fermi_level_per_eV_per_atom": 0.42, "mean_states_per_eV_per_atom_in_ranges_from_the_fermi_level": {"−1.5 to 0 eV": 1.34, "−0.3 to 0 eV": 0.47, "0 to 0.3 eV": 0.4, "0 to 1.5 eV": 0.26}, "shares_at_the_fermi_level_percent": {"Rh 4d": 60, "Sc 3d": 4, "the rest": 36}, "states_at_the_fermi_level_per_eV_per_atom_of_its_element": {"Sc 3d": 0.22, "Rh 4d": 0.51}}, "ground_state": {"method": "r²SCAN", "program": "our DFT code", "energy_above_hull_meV_per_atom": 0, "magnetic_order": "none"}, "notes_on_the_results": {"notes": ["Within 1.5 eV of the Fermi level the density of states, per eV and atom and averaged over about 0.1 eV, is highest (2.09) at −1.05 eV. It stays above half of that from −2.08 to −0.48 eV, which reaches beyond those 1.5 eV. Within 1.5 eV of the Fermi level it is lowest (0.15) at +1.25 eV."]}, "run_times": {"this_property": ["Our DFT code, r²SCAN single point with density of states (12 atoms, 486 k-points, 2,816-point k-mesh for the density of states): 44 s on 16 vCPUs (AMD EPYC)."]}}